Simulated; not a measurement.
{"formula": "CsPbBr3", "space_group": "Pnma", "property": "the electronic and static permittivities, Born charges and optical vibrations at Γ", "method": {"name": "the dielectric response, starting from the crystal as relaxed in r²SCAN", "program": "our DFT code", "run_in": "r²SCAN", "as_run": ["Our DFT code calculated the response to a field and the vibrations at Γ by perturbation theory in r²SCAN, for the relaxed crystal."], "by_quantity": ["birefringence: r²SCAN, of the electrons alone, at long wavelengths; in size", "refractive index: r²SCAN, of the electrons alone, at long wavelengths"], "in_general": "Perturbation theory gives the electronic permittivity and, except in most magnets, the Born charges. Where it can't take the ground state's functional, another stands in. Harmonic vibrations give the ions' part. Against measurements, r²SCAN's electronic permittivity was typically 5% off (HSE06's 2%), at worst 31% high or 66% low, and the top frequency 3%. Across 120 crystals, r²SCAN's static permittivity was typically 4% off below 20, and 21% above. Our DFT code gives the electrons' response and force constants. A repeat uses VASP. Our own scripts take slopes where runs give only forces or Berry phases, impose symmetry and sum rules, find the modes, and apply Gonze and Lee's formulas."}, "notes": ["Our DFT code calculated the response to a field and the vibrations at Γ by perturbation theory in r²SCAN, for the relaxed crystal."], "structure": {"cell": {"a": 8.454, "b": 11.804, "c": 8.128}, "sites": [["Cs", "4c", 0.0618, 0.25, 0.4815], ["Pb", "4a", 0, 0, 0], ["Br", "4c", 0.4912, 0.25, 0.5692], ["Br", "8d", 0.2032, 0.536, 0.6998]], "relaxed_in": "r²SCAN", "starting_structure": "a measured one from the Crystallography Open Database"}, "values": {"electronic_permittivity": 4.0, "static_permittivity": 21.3, "refractive_index": 2.001, "birefringence": 0.037, "lowest_optical_vibration_at_Γ_in_cm⁻¹": 21, "highest_vibration_at_Γ_without_the_longitudinal_shift_in_cm⁻¹": 153, "highest_vibration_at_Γ_with_the_longitudinal_shift_in_cm⁻¹": 153}, "notes_on_the_results": {"notes": ["Electronic permittivity ε∞, with the ions held: 4.02 along a, 4.07 along b and 3.92 along c, with a mean of 4.00. Well below the gap and above the vibrations, the mean gives a refractive index of 2.001, and the birefringence is 0.037.", "Born charges in e, as means over directions: Cs +1.27, Pb +3.97, Br1 −1.77 (principal values −3.78, −0.81 and −0.71), Br2 −1.74 (principal values −3.65, −0.79 and −0.77).", "Static permittivity, with the ions free and the cell held: 22.3 along a, 21.2 along b and 20.3 along c, with a mean of 21.3. Of the 17.3 that the ions add to the mean, 2.57 comes from the vibration at 70 cm⁻¹ (kinetic energy 87% Br and 12% Pb), 2.36 from that at 63 cm⁻¹ (57% Br, 27% Cs and 16% Pb) and 2.20 from that at 68 cm⁻¹ (88% Br). The lowest vibration that adds 0.1 or more is at 27 cm⁻¹ (64% Pb and 36% Br), and adds 0.21. The polar vibrations' mean frequency, weighted by what each adds and taken over inverse squares, is 57 cm⁻¹.", "Optical vibrations at Γ, without the longitudinal shift, run from 21 to 153 cm⁻¹, and number 57. The lowest one's kinetic energy is 41% Br, 40% Pb and 19% Cs, and the highest one's 100% Br. With the field that a long polar wave brings, the polar vibrations reach 147 cm⁻¹ at most, so the highest frequency is still the 153 of one that isn't polar."]}, "run_times": {"this_calculation": ["Our DFT code, r²SCAN DFPT Γ-point phonons, permittivity and Born charges with their ground state (20 atoms, 24 k-points, 600-point k-mesh for the field's response in a reduced basis): 23 min on 16 vCPUs (Intel Xeon)."]}}